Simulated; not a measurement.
{"formula": "NaInO2", "space_group": "R-3m", "property": "the band gap in LAK, TASK, mTASK or HLE17, semilocal stand-ins for a hybrid", "method": {"name": "a meta-GGA made for gaps, starting from the crystal as relaxed in r²SCAN", "program": "VASP 6.6.1", "settings": {"functional": "TASK"}, "run_in": "TASK", "in_general": "Each meta-GGA is self-consistent on the ground state's structure and magnetic order, without spin–orbit coupling. Against measured gaps, our mean signed errors for s–p semiconductors and for insulators over 4.5 eV were: TASK +0.1 and −0.5 eV, mTASK +0.4 and +0.5, LAK −0.2 and −2.4, HLE17 −0.3 and −1.7, and r²SCAN −0.6 and −2.5. All were low for oxides with empty d shells, and TASK averaged −0.7 in oxides and fluorides. VASP gives the levels, and our own scripts find the band edges. Any check in GPAW calls Libxc through a wrapper of our own for LAK and HLE17, and makes some of its PAW files afresh."}, "values": {"band_gap_in_TASK_in_eV": 3.94, "excess_of_the_least_direct_gap_over_the_band_gap_in_TASK_in_eV": 0.08}, "structure": {"cell": {"a": 3.241, "c": 16.317}, "sites": [["Na", "3a", 0, 0, 0], ["In", "3b", 0, 0, 0.5], ["O", "6c", 0, 0, 0.2381]], "relaxed_in": "r²SCAN", "starting_structure": "a calculated one from the Materials Project"}, "notes_on_the_results": {"notes": ["Band gap in TASK, by VASP, on the structure that r²SCAN gave: 3.94 eV, indirect, from the zone-boundary point k = (0, 0, 1.5) to Γ. The least direct gap is 4.02 eV, at Γ. Here k is in the reciprocal axes of the conventional cell.", "Band gap in r²SCAN itself, by our DFT code in the ground state: 2.69 eV, indirect, from the zone-boundary point k = (0, 0, 1.5) to Γ."]}, "run_times": {"this_calculation": ["VASP, TASK ground state and band-edge search (4 atoms, 196 k-points): 69 s on 16 vCPUs (Intel Xeon)."]}}